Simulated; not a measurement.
{"formula": "Hf4AuC2As", "space_group": "P-6m2", "property": "electric field gradients and quadrupole couplings", "method": {"name": "r²SCAN", "program": "dft", "known_error": "These runs use's own PAW data, which differ from the ground state's."}, "notes": ["The gradients are for atoms at rest. Vzz is the tensor's principal value of largest size. A coupling is the size of eQVzz/h, for the isotope's tabulated quadrupole moment Q (Stone, IAEA, INDC(NDS)-0833, 2021). A site's number counts its element's sites in the structure's order.", "Spin–orbit coupling is left out, which can move the gradients at and beside Hf and Au. In our tests it moved some heavy elements' by next to nothing, and Bi's in Bi₂Se₃ by over half."], "caution": "Some of these results are doubtful; see the notes after them.", "structure": {"cell": {"a": 3.366, "c": 13.131}, "sites": [["Hf", "2g", 0, 0, 0.356], ["Hf", "2h", "1/3", "2/3", 0.1648], ["Au", "1a", 0, 0, 0], ["C", "2i", "2/3", "1/3", 0.2621], ["As", "1d", "1/3", "2/3", 0.5]], "relaxed_in": "r²SCAN", "starting_structure": "a calculated one from the Open Quantum Materials Database"}, "values": {"sites": {"Hf1": {"Vzz_1e21_V_per_m2": -0.08, "asymmetry": 0.0, "isotope": "177Hf", "quadrupole_coupling_size_MHz": 6.2, "highest_NQR_line_MHz": 1.33}, "Hf2": {"Vzz_1e21_V_per_m2": 2.46, "asymmetry": 0.0, "isotope": "177Hf", "quadrupole_coupling_size_MHz": 200, "highest_NQR_line_MHz": 42.9}, "Au": {"Vzz_1e21_V_per_m2": -39.5, "asymmetry": 0.0, "Vzz_axis": "along c", "isotope": "197Au", "quadrupole_coupling_size_MHz": 522, "highest_NQR_line_MHz": 261}, "C": {"Vzz_1e21_V_per_m2": 0.01}, "As": {"Vzz_1e21_V_per_m2": -3.13, "asymmetry": 0.0, "isotope": "75As", "quadrupole_coupling_size_MHz": 23.5, "highest_NQR_line_MHz": 11.8}}}, "ground_state": {"method": "r²SCAN", "program": "dft", "energy_above_hull_meV_per_atom": 57, "magnetic_order": "none"}, "notes_on_the_results": {"notes": ["By Löwdin's projections in the DFT code, Au's d orbitals hold 9.55 electrons, and dxy + dx²−y² − (dxz + dyz)/2 − dz² is +0.07, with z along the axis of Vzz. These counts move charge from anions to cations, so they compare only between sites with like neighbours, and to about 0.03 electron. A positive imbalance makes Vzz more positive, but uneven p orbitals, which aren't counted, often outweigh it.", "The gradient at Au is less sure than the known error says. Those of linear gold(I) were 11 to 38% too small, and those of square-planar gold(III) up to 1.9 mm/s off, most of all where the measured one is near zero.", "At Hf1, Hf2, C and As, a coarser mesh of k-points may change the gradient by up to a quarter, or by 0.04 × 10²¹ V/m² where it is small.", "At C the asymmetry comes out as 0.00. Only Vzz is given as a value, and it shows only that the gradient is near zero, since in a metal so small a one may be mostly the k-mesh's noise."]}, "run_times": {"this_property": ["r²SCAN single point with electric field gradients (8 atoms, 4,032 k-points): 1.7 min on 4 vCPUs (Intel Xeon).", "r²SCAN single point with electric field gradients on a coarser k-mesh as a check (8 atoms, 1,805 k-points): 65 s on 4 vCPUs (Intel Xeon).", "r²SCAN single point (8 atoms, 900 k-points): 59 s on 4 vCPUs (AMD EPYC).", "Together these used 15 vCPU-minutes."]}}